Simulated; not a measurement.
{"formula": "RbLiBaCl4", "space_group": "P2_1/m", "property": "orbital make-up of the electronic states", "method": {"name": "r²SCAN+rVV10, with Löwdin's projections of the states", "program": "our DFT code", "known_error": "In our tests on 61 crystals, our DFT code and VASP agreed within 0.05 eV on a centre and 1 point on a share nine times in ten, but another choice of orbitals often changes a share by 10 to 60% of itself, and typically moves a centre by 0.1 eV, or by 0.3 for an early metal's d and 0.7 for a metal's p."}, "notes": ["Our DFT code projects the states on free atoms' orbitals, made orthogonal by Löwdin's method, and our own script averages over energy, so counts and shares are approximate.", "A shell's centre is the mean energy of the middle 80% of its filled states, over all its element's atoms, and its marks are the means around their 10% and 90% points. Its count includes its share of the bonds, so a formally empty shell has one too.", "Energies are from the valence-band top, and states are counted down to −17 eV. A shell may have gaps between its marks, so its centre is a mean and needn't be a level. Weight in a distant band can pull a mark far out, and the centre too.", "The shares of the highest filled and the lowest empty state are means over any states that are degenerate with them. Those within 0.3 eV can differ, since a flatter band nearby can outweigh that state.", "The empty d shell of Ba is projected on for the shares, and not for the counts.", "The d shell of Ba is wide enough to take in part of the neighbours' states, so its weight in the filled states can be too high.", "These states are calculated without spin–orbit coupling, which would split Ba 5p and Rb 4p.", "The remaining notes are on the crystal's structure and ground state.", "The gap of a halide in r²SCAN+rVV10 is typically 25 to 35% too narrow, by our tests."], "caution": "Some of these results are doubtful; see the notes after them.", "values": {"filled_shells": {"Rb 4p": {"electrons_per_atom": 6.0, "centre_eV": -8.61, "lower_mark_eV": -8.8, "upper_mark_eV": -8.5}, "Ba 5p": {"electrons_per_atom": 6.0, "centre_eV": -10.72, "lower_mark_eV": -11.1, "upper_mark_eV": -10.6}, "Cl 3p": {"electrons_per_atom": 5.8, "centre_eV": -1.18, "lower_mark_eV": -2.0, "upper_mark_eV": -0.5}}, "shares_within_0.3_eV_of_the_valence_band_top_percent": {"Cl 3p": 98, "Ba 5d": 1, "the rest": 1}, "shares_within_0.3_eV_of_the_conduction_band_bottom_percent": {"Ba 5d": 53, "Cl 3p": 3, "the rest": 44}, "shares_of_the_highest_filled_state_percent": {"Cl 3p": 98, "Ba 5d": 1, "the rest": 1}, "shares_of_the_lowest_empty_state_percent": {"Ba 5d": 12, "Cl 3p": 1, "the rest": 87}}, "structure": {"cell": {"a": 6.585, "b": 6.846, "c": 9.112, "beta": 111.32}, "sites": [["Rb", "2e", 0.1763, 0.25, 0.0363], ["Li", "2e", 0.764, 0.25, 0.2029], ["Ba", "2e", 0.2878, 0.25, 0.5806], ["Cl", "2e", 0.5693, 0.25, 0.372], ["Cl", "2e", 0.6121, 0.25, 0.9285], ["Cl", "4f", -0.0091, 0.4979, 0.7096]], "relaxed_in": "r²SCAN+rVV10", "starting_structure": "a calculated one from the Alexandria database"}, "ground_state": {"method": "r²SCAN+rVV10", "program": "our DFT code", "energy_above_hull_meV_per_atom": 32, "magnetic_order": "none"}, "notes_on_the_results": {"notes": ["The highest energy at which Rb 4p holds most of the states is −8.50 eV, and the next band begins 6.00 eV above that. The highest energy at which Ba 5p holds most of the states is −10.50 eV, and the next band begins 1.70 eV above that.", "The rest of the states lies in shells that aren't named, such as most elements' outer s, or in no orbital, as between the atoms. At the conduction-band bottom it is so large that the named shells are a poor description. Most metals' empty p shells aren't projected on, so their neighbours' counts and shares take in part of that weight."]}, "run_times": {"this_property": ["Our DFT code, r²SCAN+rVV10 single point with density of states, 2 runs (14 atoms, 48 k-points, 504-point k-mesh for the density of states): 32 to 46 s each on 16 vCPUs.", "Of these, the runs added for the analysis of the shells (methods run: r²SCAN+rVV10) used 8.5 vCPU-minutes.", "Of these, the runs added for the analysis of the band edges (methods run: r²SCAN+rVV10) used 12 vCPU-minutes.", "A calculation may also rest on runs that weren't added for it."]}}